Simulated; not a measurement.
{"formula": "VCl3", "space_group": "P-1", "property": "relaxed structure and ground state", "method": {"name": "PBE+U (U = 2.4 eV on V)", "program": "dft", "in_general": "The crystal is relaxed with density functional theory in a plane-wave PAW code, using PBE+U, with spin. That is PBE, a GGA functional, with Dudarev's U of 2.4 eV on V, 2.8 eV on Cr, 3.9 eV on Mn, 3.5 eV on Fe, 3.32 eV on Co, 6.2 eV on Ni, 4.38 eV on Mo and 6.2 eV on W. DFT starts from a learned potential's guess (PET-MAD or PET-OMat) where that lies near the starting structure, and from the starting structure too where the guess goes far. A few collinear magnetic orders are tried wherever a moment survives, and the relaxation keeps the starting symmetry unless such an order, or an order of the orbitals, lowers it. All this is at 0 K, for perfectly ordered crystals, without zero-point energy, spin–orbit coupling or long-range dispersion forces. Each U acts on the metal's d orbitals, made orthogonal to its neighbours' orbitals. The values are those that Wang et al. use (2021, Sci. Rep. 11, 15496), but we refitted V's, Cr's and Fe's to measured enthalpies, since theirs act on other orbitals and are too strong on these. With a U the d electrons can settle in several states. So where a magnetic ion's electrons have a choice of orbitals, or a magnet has little or no gap, the DFT code searches for the lowest state within the cell. Where its orbitals have less symmetry than the crystal, the atoms are free to follow.", "caveats": ["The reference energies of O₂, F₂, Cl₂ and each metal with a U, and most values of U, were fitted to measured formation enthalpies, which may have included this crystal's."]}, "caution": "Some of these results are doubtful; see the notes after them.", "values": {"volume_Å3_per_atom": 28.5, "density_g_per_cm3": 2.29, "formation_energy_eV_per_atom": -1.496, "band_gap_eV": 1.36, "least_direct_gap_eV": 1.36, "magnetic_order": "ferromagnetic", "net_spin_moment_μB_per_formula_unit": 2.0, "largest_atomic_spin_moment_μB": 1.77}, "structure": {"cell": {"a": 6.197, "b": 6.197, "c": 7.625, "alpha": 66.41, "beta": 89.71, "gamma": 60.97}, "sites": [["V", "2i", 0.1701, 0.1701, 0], ["Cl", "2i", 0.0633, 0.0054, 0.7954], ["Cl", "2i", 0.1985, 0.3654, 0.2029], ["Cl", "2i", 0.4336, 0.2665, 0.7971]], "relaxed_in": "PBE+U (U = 2.4 eV on V)", "starting_structure": "a measured one from the Crystallography Open Database", "before_relaxation": {"space_group": "R-3", "cell": {"a": 6.012, "c": 17.34}, "sites": [["V", "6c", 0, 0, 0.1667], ["Cl", "18f", 0, 0.3333, 0.422]]}}, "measured": ["The calculation began from the structure of COD 1536707 (Klemm and Krose, Zeitschrift für anorganische und allgemeine Chemie 253, 218, 1947)."], "notes_on_the_results": {"notes": ["Relaxed VCl₃: space group P-1, 8 atoms in the primitive cell, 28.50 Å³ per atom, 2.29 g/cm³", "The crystal began in space group R-3 with 8 atoms in the primitive cell, and lost some of that symmetry.", "Neighbours: V has 6 Cl (2 at 2.37, 2 at 2.42 and 2 at 2.45 Å) [VCl₆ octahedron, angles 83 to 98°]. Cl1 has 2 V at 2.42 Å (97° apart). Cl2 has 2 V at 2.37 and 2.45 Å (96° apart). Cl3 has 2 V at 2.37 and 2.45 Å (96° apart). The shortest V–V distance is 3.58 Å.", "The strongest bonds, judged by their lengths, form layers, and the shortest contact between those is Cl–Cl at 4.45 Å.", "DFT ends in this structure from a learned potential's guess. From the starting structure it ends in a similar one, which isn't clearly lower.", "Formation energy: −1.496 eV per atom, from V's fitted energy and Cl₂'s fitted energy.", "Magnetism: undecided, since the lowest states are too close to rank with confidence. One has opposed spins and no net moment, and the results here are for another, which is ferromagnetic, with a net moment of 2.00 μB per formula unit (μ₀M = 0.204 T). The moments within atomic spheres, whose radii are about 0.4 of each atom's shortest bond and so grow with it, are V 1.77, Cl2 −0.03, Cl3 −0.03 μB.", "This is the lowest state found from 18 collinear starts. On the structure relaxed from parallel spins, rougher runs with fewer k-points give the states these energies in meV per V, by the share of V–V pairs that are opposed: none at 3.58 Å, none at 3.63 Å and all at 6.79 Å, 0.0; parallel, 0; none at 3.58 Å, all at 3.63 Å and all at 6.79 Å, +1.1; none at 3.58 Å, all at 3.63 Å and none at 6.79 Å, +1.1; all at 3.58 Å, none at 3.63 Å and all at 6.79 Å, +13.8. With the full k-points, and relaxed only where that promised a gain, the best other state lies within 0.1 meV per V of it. In the rougher runs, an opposed order at +1.1 meV per V has a gap in PBE+U that is 0.23 eV wider than parallel spins'. The list leaves out further states, from +4.0 up.", "Occupations of the d shells' natural orbitals, out of 1 for each spin, with U = 2.4 eV on V: V, majority 0.99 × 2, 0.33, 0.28, 0.15 and minority 0.24, 0.21, 0.09, 0.06 × 2.", "These electrons may settle in several states, and this is the lowest that a search found in this cell. Their orbitals have less symmetry than the starting structure, and the atoms were free to follow. A run that starts from free atoms' orbitals, with high parallel spins, ends instead in another insulating state. That lies 69 meV per atom above the lowest state that a search of the orbitals finds, with both on a starting guess that a learned potential had relaxed and DFT hadn't.", "Band gap (PBE+U): 1.36 eV, direct, at the zone-boundary point k = (0.5, 0.5, 0). Both edges belong to the majority spin. The conduction bands are as low at a point near k = (0.33, 0.32, 0.31), to within 0.01 eV. Here k is in the reciprocal axes of the conventional cell."], "on_the_method": {"caveats": ["Its layers, chains or molecules are all but unbound in this functional, so its volume probably depends on where the relaxation stopped."]}}, "run_times": {"this_calculation": ["PBE+U single point (8 atoms, 4×4×4 k-mesh, spin-polarised): 8 s on 4 vCPUs (Intel Xeon).", "PBE+U search for the lowest filling of the orbitals, 5 runs (8 atoms, spin-polarised, light settings): from 3 s to 50 s (both of those: 16 k-points) on 4 vCPUs (Intel Xeon), summing to 2.2 min.", "PBE+U single point, 47 runs: from 4 s (8 atoms, 25 k-points, light settings) to 31 s (8 atoms, 4×4×4 k-mesh, spin-polarised) on 4 vCPUs (Intel Xeon), summing to 12 min.", "PBE+U single point, 2 runs (spin-polarised, light settings): 12 s (16 atoms, 64 k-points) and 19 s (32 atoms, 2×2×2 k-mesh) on 16 vCPUs (Intel Xeon).", "PBE+U relaxation, 4 runs (8 atoms, spin-polarised): from 7 s (25 k-points, 2 steps) to 7.8 min (4×4×4 k-mesh, 31 steps) on 4 vCPUs (Intel Xeon), summing to 8.3 min.", "PBE+U relaxation, 8 runs (spin-polarised): from 7 s (8 atoms, 48 k-points, 2 steps) to 31 s (8 atoms, 48 k-points, 23 steps) on 16 vCPUs, summing to 2.5 min.", "PBE+U single point with band energies, 3 runs (8 atoms, 216 k-points, spin-polarised): from 8 s (bands at 38 k-points) to 15 s (bands at 199 k-points) on 16 vCPUs (AMD EPYC), summing to 31 s.", "Together these used 2.5 vCPU-hours."]}}